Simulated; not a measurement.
{"conductor": "CoSi2 (fluorite)", "space_group": "Fm-3m (225)", "shape": "a free-standing (110) film", "atoms_in_the_bare_cut's_repeat": "Co4Si8", "cover_on_the_upper_face": "O", "nominal_thickness_nm_at_r²SCAN's_lattice": 0.75, "series": ["The (110) films of CoSi2 (fluorite), with O on the upper face", "Covers on the 0.75 nm (110) film of CoSi2 (fluorite)"], "about": "The ballistic conductance counts the channels that are open along the current, with the atoms at rest. It's the most that this perfect periodic structure could pass, with ideal contacts, and isn't a resistivity: a real line conducts far less once it's longer than a mean free path, and roughness can scatter its surface's states most.", "method": "Plane-wave PAW DFT in VASP, in r²SCAN, PBEsol and RPBE, at 450 eV, with the datasets O, Si and Co, about 13 Å of vacuum and no dipole correction. The structure is r²SCAN's, and in PBEsol and RPBE it's scaled evenly to that method's own bulk volume, without being relaxed again. The self-consistent run, which gives the work function, has a Gaussian smearing of 0.06 eV, and k-points that span 60 Å or more. In its fixed potential we took the bands and their slopes at 852 k-points in r²SCAN, on a mesh that is 3 times as fine near the Fermi level. Our own script then continued each level linearly across its cell of that mesh, found the chemical potential at 300 K, and averaged the number of open channels over the electrons' energies. The bulk's values are calculated likewise, along the same direction. The nominal thickness is that of a layer that holds the conductor's atoms at the bulk's mean volume for an atom. The adsorption energy is over the bare film and half of a molecule of O2, at 0 K and with no zero-point energy, so a negative one binds. 1 fΩ m² is 10⁻¹⁵ Ω m², and one quantum is 77.5 µS.", "structure_found_by": "It's a flat cut through the crystal. It keeps r²SCAN's bulk lattice along its plane, in the shortest repeat. PBEsol relaxed all its atoms, both as cut and from a shaken start with no symmetry. The shaken one ended no lower, to within 5 meV, so r²SCAN then relaxed the other. Longer repeats and other packings weren't searched, so it needn't be the lowest form, and a real film might reconstruct or break up. One O atom in each repeat was then set on the upper face at 6 places in turn, and the whole film was shaken and relaxed in PBEsol. Those ended up to 3.19 eV apart, and r²SCAN relaxed the lowest, in any symmetry that it nearly had and that cost it no energy. Other coverages, other orders and starts beneath the face weren't tried. The cover has one atom in each repeat of the bare film, or 5.0 per nm². It's perfectly ordered, so it changes the bands but scatters nothing. Its atoms lie 3.8 Å apart, in rows that are 5.3 Å apart and run at 0° to [1-10] and 90° to [001]. r²SCAN's relaxation has 0.1 eV of smearing, and k-points that span 40 Å or more. With those it also tried a start with parallel moments and one with mixed signs. No moment of 0.1 μB stayed that lowers the cell by 3 meV, so the final runs start with no spin.", "tests": "Our sums gave free electrons' exact conductance within 1% in one, two and three dimensions, but they can miscount at a node or a small gap, usually upwards, unless the mesh there is very fine. Several metals' bulk conductances are within about 1% of those that a second code, our DFT code, gave by another method, and CoSi's and CuAl2's within 3%. A finer mesh moved most tested bulks' by at most about 1%. In seven films, of Cu, Ru, Mo, NiAl, MoP, CoSi and NbAs, a cutoff of 600 eV, 5 Å more vacuum, denser k-points or a finer mesh for the bands moved r²SCAN's conductance by at most 1.1%, its excess energy by 0.4% and its work function by 0.03 eV (0.7%). ", "lab_check": "The conductance hasn't been checked against measurements. The work functions missed our check, on 24 clean faces of ten elements, in films of 1.5 nm or more, against Derry, Kern and Worth's recommended values (as arXiv:1902.07811 quotes them). On average r²SCAN's were 0.28 eV (5.9%) off, PBEsol's 0.20 eV (4.2%) and RPBE's 0.41 eV (8.7%), mostly too low, where our mark was 5%. Their changes between faces were 38 to 43% off, against a mark of 35%, though about 89% had the right sign.", "results": {"r²SCAN": {"ballistic_conductance_along": {"[1-10]": {"in_quanta_of_2e2_over_h_per_nm_of_width": 5.95, "per_area_of_the_cross_section_per_fOhm_m2": 0.614, "the_bulk's_per_fOhm_m2": 0.799, "over_the_bulk's": 0.769, "over_the_bare_film's": 0.809, "quanta_with_the_chemical_potential_shifted_by_eV": {"-0.2": 6.48, "-0.1": 5.78, "+0.1": 6.39, "+0.2": 6.56}, "conductivity_over_the_bulk's_if_all_states_had_one_lifetime": 0.524}, "[001]": {"in_quanta_of_2e2_over_h_per_nm_of_width": 5.35, "per_area_of_the_cross_section_per_fOhm_m2": 0.551, "the_bulk's_per_fOhm_m2": 0.793, "over_the_bulk's": 0.695, "over_the_bare_film's": 0.824, "quanta_with_the_chemical_potential_shifted_by_eV": {"-0.2": 6.38, "-0.1": 5.99, "+0.1": 4.43, "+0.2": 4.26}, "conductivity_over_the_bulk's_if_all_states_had_one_lifetime": 0.33}}, "density_of_states_at_the_chemical_potential_per_eV_and_atom_of_the_conductor": 0.51, "the_bulk's_density_of_states": 0.32, "mean_of_the_two_faces'_work_functions_eV": 5.24, "adsorption_energy_eV_per_atom": -3.75}, "PBEsol": {"lengths_scaled_by": 0.9999, "ballistic_conductance_along": {"[1-10]": {"in_quanta_of_2e2_over_h_per_nm_of_width": 5.96, "per_area_of_the_cross_section_per_fOhm_m2": 0.615, "the_bulk's_per_fOhm_m2": 0.804, "over_the_bulk's": 0.765, "over_the_bare_film's": 0.806, "quanta_with_the_chemical_potential_shifted_by_eV": {"-0.2": 6.99, "-0.1": 6.04, "+0.1": 6.41, "+0.2": 6.64}, "conductivity_over_the_bulk's_if_all_states_had_one_lifetime": 0.528}, "[001]": {"in_quanta_of_2e2_over_h_per_nm_of_width": 5.09, "per_area_of_the_cross_section_per_fOhm_m2": 0.525, "the_bulk's_per_fOhm_m2": 0.806, "over_the_bulk's": 0.651, "over_the_bare_film's": 0.758, "quanta_with_the_chemical_potential_shifted_by_eV": {"-0.2": 6.54, "-0.1": 5.83, "+0.1": 4.66, "+0.2": 4.53}, "conductivity_over_the_bulk's_if_all_states_had_one_lifetime": 0.31}}, "density_of_states_at_the_chemical_potential_per_eV_and_atom_of_the_conductor": 0.513, "the_bulk's_density_of_states": 0.337, "mean_of_the_two_faces'_work_functions_eV": 5.23, "adsorption_energy_eV_per_atom": -3.7}, "RPBE": {"lengths_scaled_by": 1.0134, "ballistic_conductance_along": {"[1-10]": {"in_quanta_of_2e2_over_h_per_nm_of_width": 5.89, "per_area_of_the_cross_section_per_fOhm_m2": 0.6, "the_bulk's_per_fOhm_m2": 0.783, "over_the_bulk's": 0.766, "over_the_bare_film's": 0.812, "quanta_with_the_chemical_potential_shifted_by_eV": {"-0.2": 6.67, "-0.1": 5.87, "+0.1": 6.35, "+0.2": 6.45}, "conductivity_over_the_bulk's_if_all_states_had_one_lifetime": 0.522}, "[001]": {"in_quanta_of_2e2_over_h_per_nm_of_width": 4.96, "per_area_of_the_cross_section_per_fOhm_m2": 0.505, "the_bulk's_per_fOhm_m2": 0.787, "over_the_bulk's": 0.641, "over_the_bare_film's": 0.754, "quanta_with_the_chemical_potential_shifted_by_eV": {"-0.2": 6.35, "-0.1": 5.53, "+0.1": 4.52, "+0.2": 4.44}, "conductivity_over_the_bulk's_if_all_states_had_one_lifetime": 0.294}}, "density_of_states_at_the_chemical_potential_per_eV_and_atom_of_the_conductor": 0.552, "the_bulk's_density_of_states": 0.354, "mean_of_the_two_faces'_work_functions_eV": 5.05, "adsorption_energy_eV_per_atom": -3.33}}, "agreement_on_the_conductance_per_area": {"[1-10]": {"range_across_methods_as_percent_of_their_mean": 2, "it_is": "below the bulk's in every method"}, "[001]": {"range_across_methods_as_percent_of_their_mean": 9, "it_is": "below the bulk's in every method"}}, "inside_the_film": {"about": "In r²SCAN. The shares of the conductance along [1-10] weigh each state by its projections on the atoms' spheres, which favour d orbitals.", "layers": 4, "spacings_of_the_top_layers_in_the_bulk_and_here_A": [[1.878, 1.854], [1.878, 1.896], [1.878, 1.831]], "the_cover": {"atoms_per_nm2": 5.0, "height_over_the_conductor's_highest_atom_A": 1.05, "bonds_within_1.25_times_its_shortest_A": {"Si": [1.69, 1.69]}, "percent_of_the_conductance": 2.2}, "percent_of_the_conductance_by_layer_from_the_top": [["CoSi2", 28.7], ["CoSi2", 24.2], ["CoSi2", 18.8], ["CoSi2", 26.1]]}, "structure_in_r²SCAN": {"repeat_A": [[3.757, 0.0, 0.0], [0.0, 5.3132, 0.0]], "currents'_directions": {"[1-10]": [1.0, 0.0, 0.0], "[001]": [0.0, 1.0, 0.0]}, "atoms_A": [["Si", 0.14, 3.985, 7.411], ["Si", 0.14, 1.33, 7.411], ["Co", 2.019, 2.658, 7.333], ["Si", 2.019, 1.326, 9.186], ["Si", 2.019, 3.989, 9.186], ["Co", 0.14, 0.001, 9.274], ["Si", 0.14, 3.953, 11.143], ["Si", 0.14, 1.362, 11.143], ["Co", 2.019, 2.658, 11.046], ["Si", 2.019, 1.335, 12.995], ["Si", 2.019, 3.98, 12.995], ["Co", 0.14, 0.001, 12.904], ["O", -1.738, 2.658, 14.044]]}, "run_times": ["r²SCAN relaxation of a bulk crystal, in VASP, 2 runs (3 atoms): 20 to 49 s each on 16 vCPUs (AMD EPYC).", "r²SCAN bands of a bulk crystal, in VASP (3 atoms): 301 s on 32 vCPUs (AMD EPYC).", "PBEsol relaxation of a bulk crystal, in VASP, 2 runs (3 atoms): 12 to 26 s each on 16 vCPUs (AMD EPYC).", "PBEsol bands of a bulk crystal, in VASP (3 atoms): 138 s on 32 vCPUs (AMD EPYC).", "RPBE relaxation of a bulk crystal, in VASP, 2 runs (3 atoms): 9 to 20 s each on 16 vCPUs (AMD EPYC).", "RPBE bands of a bulk crystal, in VASP (3 atoms): 169 s on 32 vCPUs (AMD EPYC).", "PBEsol relaxation of a film, in VASP, 9 runs (12 to 13 atoms): 75 to 1,436 s each on 16 vCPUs (AMD EPYC, Intel Xeon).", "r²SCAN relaxation of a film, in VASP, 2 runs (12 to 13 atoms): 397 to 865 s each on 16 vCPUs (AMD EPYC, Intel Xeon).", "r²SCAN single point of a film, in VASP, 5 runs (12 to 13 atoms): 448 to 697 s each on 16 vCPUs (AMD EPYC).", "r²SCAN bands of a film, in VASP, 2 runs (12 to 13 atoms): 4,019 to 4,240 s each on 16 vCPUs (AMD EPYC, Intel Xeon).", "r²SCAN single point of a bulk crystal, in VASP (3 atoms): 218 s on 16 vCPUs (AMD EPYC).", "PBEsol bands of a film, in VASP, 2 runs (12 to 13 atoms): 1,602 to 2,248 s each on 16 vCPUs (AMD EPYC, Intel Xeon).", "PBEsol single point of a bulk crystal, in VASP (3 atoms): 67 s on 16 vCPUs (AMD EPYC).", "RPBE bands of a film, in VASP, 2 runs (12 to 13 atoms): 3,224 to 3,669 s each on 16 vCPUs (AMD EPYC).", "RPBE single point of a bulk crystal, in VASP (3 atoms): 69 s on 16 vCPUs (AMD EPYC).", "PBEsol relaxation of a film, in VASP, which ended unfinished (13 atoms): 1,458 s on 16 vCPUs (Intel Xeon).", "r²SCAN relaxation of a molecule, in VASP, 2 runs (2 atoms): 24 to 63 s each on 16 vCPUs (AMD EPYC).", "r²SCAN single point of a molecule, in VASP (2 atoms): 34 s on 16 vCPUs (AMD EPYC).", "PBEsol single point of a film, in VASP (12 atoms): 148 s on 16 vCPUs (AMD EPYC).", "PBEsol relaxation of a molecule, in VASP, 2 runs (2 atoms): 14 to 30 s each on 16 vCPUs (AMD EPYC).", "PBEsol single point of a molecule, in VASP (2 atoms): 14 s on 16 vCPUs (AMD EPYC).", "RPBE single point of a film, in VASP (12 atoms): 154 s on 16 vCPUs (AMD EPYC).", "RPBE relaxation of a molecule, in VASP, 2 runs (2 atoms): 17 to 28 s each on 16 vCPUs (AMD EPYC).", "RPBE single point of a molecule, in VASP (2 atoms): 13 s on 16 vCPUs (AMD EPYC)."]}